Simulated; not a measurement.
{"formula": "La5CoSi2", "space_group": "Pbam", "property": "relaxed structure and formation energy", "method": {"name": "r²SCAN", "program": "dft", "known_error": "On alloys and other crystals with few anions or none in our tests, it missed measured formation enthalpies by 0.05 eV per atom and volumes by 1.5% on average. Its competing phases and elements may have used any of our builds. Put on one zero, their energies agreed within 0.13 meV per atom in nine of ten, but about one magnetic run in fifty ended in another state."}, "notes": ["A learned potential took the relaxation's first steps, and DFT finished it. No distortion of lower symmetry was looked for, except any that an order of spins or orbitals brings, so the crystal may be unstable against one.", "The hull is built from a list of measured and predicted phases of these elements, in the same method. Most of those were relaxed by a learned potential and then loosely by DFT, which in a few left the potential's cell as it was.", "In our tests the cohesive energies of 22 transition metals missed by 0.4 eV per atom on average, and a compound carries its elements' errors in proportion.", "The states at the Fermi level are averaged over about 0.1 eV.", "A label such as La1 counts that element's sites, in the structure's order.", "The formation energy is relative to double hcp La, ferromagnetic fcc Co (lower in r²SCAN than its usual form) and diamond Si.", "Our list of phases has no other structure of this formula, so none was compared.", "r²SCAN puts the magnetic metals Cr, Fe and Co too low in energy beside many of their compounds, so one that has been made can seem unstable, most of all where that element is among its competing phases. In our tests, the formation energies of CoSb, Co₂P, Zr₂Co, HfCo₂, FeGe, FeSi and Cr₃Si lay about 0.1 to 0.2 eV per atom above measured ones, but those of Pt's alloys with Cr or Fe (CrPt₃, FePt, FePt₃ and Fe₃Pt) lay about as far below."], "structure": {"cell": {"a": 8.042, "b": 11.949, "c": 4.676}, "sites": [["La", "2a", 0, 0, 0], ["La", "4g", 0.124, 0.3044, 0], ["La", "4h", 0.1999, 0.5712, 0.5], ["Co", "2c", 0, 0.5, 0], ["Si", "4h", 0.0861, 0.8314, 0.5]], "relaxed_in": "r²SCAN", "before_relaxation": {"source": "a guess, made by putting other elements into another crystal's structure, and relaxing or resizing it with learned potentials", "space_group": "Pbam", "cell": {"a": 8.102, "b": 12.042, "c": 4.605}, "sites": [["La", "2a", 0, 0, 0], ["La", "4g", 0.1324, 0.3027, 0], ["La", "4h", 0.1952, 0.5713, 0.5], ["Co", "2c", 0, 0.5, 0], ["Si", "4h", 0.0761, 0.8289, 0.5]]}}, "values": {"formation_energy_eV_per_atom": -0.477, "energy_above_hull_meV_per_atom": 0, "cohesive_energy_eV_per_atom": 4.69, "band_gap_eV": 0.0, "states_at_fermi_level_per_eV_per_atom": 0.7, "unenhanced_sommerfeld_coefficient_mJ_per_K2_per_mol_of_atoms": 1.66, "density_g_per_cm3": 5.98, "volume_Å3_per_atom": 28.08, "magnetic_order": "none", "dimensions_of_bonding": 3, "is_polar": false, "nearest_neighbours_Å": {"La–Co": 2.54, "La–Si": 3.16}, "neighbours": {"La1": "4 Si at 3.16 Å and 8 La (4 at 3.47, 2 at 3.77 and 2 at 3.82 Å)", "La2": "1 Co at 2.54 Å, 4 Si (2 at 3.31 and 2 at 3.32 Å) and 8 La at 3.77 to 4.00 Å", "La3": "2 Co at 2.96 Å, 3 Si (1 at 3.24, 1 at 3.32 and 1 at 3.34 Å) and 9 La at 3.47 to 4.00 Å", "Co": "6 La (2 at 2.54 and 4 at 2.96 Å, the nearest two 180° apart) [octahedron, uneven bonds, angles 76 to 104°]", "Si": "9 La at 3.16 to 3.34 Å"}, "lowest_mixture_of_other_formulas": [{"formula": "La5Si3", "space_group": "I4/mcm", "share_of_atoms": 0.5, "formation_energy_eV_per_atom": -0.676, "structure_is_from": "the Materials Project"}, {"formula": "La4Co", "space_group": "I4_1/amd", "share_of_atoms": 0.312, "formation_energy_eV_per_atom": -0.05, "structure_is_from": "Alexandria"}, {"formula": "LaCoSi", "space_group": "P4/nmm", "share_of_atoms": 0.188, "formation_energy_eV_per_atom": -0.642, "structure_is_from": "the Materials Project"}], "energy_above_that_mixture_meV_per_atom": -3}, "notes_on_the_results": {"notes": ["The relaxed crystal is itself among the listed phases, one built by analogy with a form of La₅CoGa₂.", "No lower state came from starting with parallel or opposed spins."]}, "run_times": {"relaxation_and_ground_state": ["The learned potential PET-OMat, first guess at the structure, which DFT may not use (16 atoms): 16 s on 4 vCPUs (Intel Xeon).", "r²SCAN single point, 2 runs (16 atoms): 31 s (120 k-points, light settings) and 1.7 min (30 k-points, spin-polarised) on 4 vCPUs (AMD EPYC).", "r²SCAN single point, 9 runs: from 13 s (16 atoms, 144 k-points, light settings) to 66 s (32 atoms, 60 k-points, spin-polarised, light settings) on 16 vCPUs (AMD EPYC), summing to 5.0 min.", "r²SCAN relaxation (16 atoms, 96 k-points, 6 steps): 20 s on 16 vCPUs (AMD EPYC).", "r²SCAN single point with band energies (16 atoms, 120 k-points, bands at 126 k-points): 35 s on 16 vCPUs (AMD EPYC).", "Together these used 1.7 vCPU-hours."]}}